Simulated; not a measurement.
{"formula": "Ca3As2", "space_group": "R-3c", "property": "effective masses", "method": {"name": "r²SCAN+rVV10 without spin–orbit coupling or phonons, as the bare bands' conductivity masses, averaged over each edge's carriers at 300 K", "program": "The DFT code and BoltzTraP2 26.3.1", "known_error": "In our tests against HSE06 with spin–orbit coupling, r²SCAN's mean masses were 8% off for the electrons of 12 semiconductors and 13% off for the holes of nine, which were mostly too light."}, "notes": ["A carrier's mass is the harmonic mean over directions.", "The distance to the next band is the least at one k-point, among the states within 0.1 eV of the edge.", "The remaining notes are on the crystal's structure and ground state.", "The gap in r²SCAN+rVV10 is typically 20 to 30% too narrow, by our tests."], "caution": "The crystal's structure or ground state is in some doubt; see the notes after the results.", "structure": {"cell": {"a": 7.448, "c": 19.195}, "sites": [["Ca", "18e", 0.2906, 0, 0.25], ["As", "12c", 0, 0, 0.1429]], "relaxed_in": "r²SCAN+rVV10", "starting_structure": "a calculated one, made by putting other elements into a structure from the Materials Project or the Crystallography Open Database and relaxing it with the learned potential PET-OMat"}, "values": {"electron_mass_mₑ": 0.25, "electron_masses_by_direction_mₑ": {"in the ab plane": 0.32, "along c": 0.18}, "electron_density_of_states_mass_mₑ": 0.25, "effective_density_of_conduction_states_at_300_K_per_cm3": 3.2e+18, "conduction_bottom_at": "Γ", "distance_to_the_next_conduction_band_eV": 0.78, "hole_mass_mₑ": 1.2, "hole_masses_by_direction_mₑ": {"in the ab plane": 6.6, "along c": 0.44}, "hole_density_of_states_mass_mₑ": 2.9, "effective_density_of_valence_states_at_300_K_per_cm3": 1.2e+20, "valence_top_at": "Γ", "distance_to_the_next_valence_band_eV": 0.02}, "ground_state": {"method": "r²SCAN+rVV10", "program": "dft", "energy_above_hull_meV_per_atom": 62, "magnetic_order": "none"}, "notes_on_the_results": {"notes": ["The remaining notes are on the crystal's structure and ground state.", "The crystal lies 62 meV per atom above another structure of this formula, one from our own calculations in space group Pnma."]}, "run_times": {"this_property": ["r²SCAN+rVV10 single point with band energies (10 atoms, 3×3×3 k-mesh, bands at 32 k-points): 13 s on 4 vCPUs (AMD EPYC).", "r²SCAN+rVV10 single point with band energies, 5 runs (10 atoms, 3×3×3 k-mesh): from 8 s (bands at 149 k-points) to 18 s (bands at 320 k-points) on 16 vCPUs (AMD EPYC), summing to 67 s.", "BoltzTraP2, band interpolation and Boltzmann transport (10 atoms, 5 bands, 593 irreducible k-points): 19 s on 4 vCPUs (AMD EPYC).", "Together these used 20 vCPU-minutes."]}}